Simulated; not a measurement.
{"formula": "BaZrF6", "space_group": "Cmme", "property": "point defect", "of": {"defect": "Ta on Zr's site"}, "method": {"name": "r²SCAN supercell at one k-point, searched from several starting structures in PBEsol, corrected for its size, and set against HSE06's band edges", "program": "VASP 6.6.1, with our DFT code for the band edges and the permittivity, and pydefect 0.10.1 for the correction"}, "notes": ["Charges from +1 to −1 were calculated, in a supercell of 96 atoms whose images lie 10.9 Å apart. There, at one mean-value k-point, away from Γ, VASP relaxed 13 defect structures with PBEsol, and then, with r²SCAN, the best at each charge that the defect held. A relaxation stops, often at its first step in the second functional, once it is predicted to gain under 4 meV more in the first or 8 meV in the second, and that gain is counted. One that runs out of steps may have up to 50 meV left. The size correction (after Kumagai and Oba) uses a static permittivity of 8.8 to 13.8 by axis.", "Each charge's spin was chosen at a k-point that splits degenerate levels, and in PBEsol unless another came close there, so a higher one may be the true one. Only the nearest neighbours are listed, so longer bonds may be left out.", "Spin–orbit coupling is left out, though it is strong in the 5d shell of Ta, so any level or spin that involves that shell is less sure.", "The remaining notes are on the crystal's structure and ground state.", "A real form can lie above another if it is made at high pressure or temperature. DFT can also misrank two forms, as r²SCAN puts rutile above anatase, and hcp Co above bcc.", "The gap of a halide in r²SCAN is typically 25 to 35% too narrow, by our tests."], "caution": "Some of these results are doubtful; see the notes after them.", "structure": {"cell": {"a": 7.626, "b": 11.514, "c": 5.464}, "sites": [["Ba", "4g", 0, 0.25, 0.4377], ["Zr", "4a", 0.25, 0, 0], ["F", "8m", 0, 0.0658, 0.1586], ["F", "16o", 0.1924, 0.1265, 0.7518]], "relaxed_in": "r²SCAN", "starting_structure": "a measured one from the Crystallography Open Database"}, "values": {"stable_charges": null, "transition_levels": null}, "ground_state": {"method": "r²SCAN", "program": "our DFT code", "energy_above_hull_meV_per_atom": 9, "magnetic_order": "none"}, "notes_on_the_results": {"notes": ["The band edges are HSE06's, by our DFT code, 8.7 eV apart. Aligned by the mean electrostatic potential, HSE06's valence-band top lies 1.04 eV below r²SCAN's, and its conduction-band bottom 0.49 eV above r²SCAN's, whose gap is 7.18 eV with the supercell's settings. Unless it is said below, a deep level stays put while those edges move, so its depth changes by that edge's shift.", "The defect's levels aren't settled, since at a charge of −1 a run didn't finish or didn't settle.", "The study goes on without counting those runs of the defect, so none of the numbers below is settled. As the Fermi level rises through the gap, the defect's charge goes from +1 to 0, then −1. (+1/0) lies 6.61 eV above the valence-band top and 2.10 eV below the conduction-band bottom. (0/−1) lies 7.95 eV above the valence-band top and 0.77 eV below the conduction-band bottom. A missing state could only deepen the donor level.", "At a charge of +1, it has 8 F at 1.94 to 2.12 Å, where Zr had 8 F at 2.04 to 2.23 Å. At a charge of 0, with one unpaired electron and 92% of the atoms' spin on one Ta, it has 8 F at 2.04 to 2.16 Å, where Zr had 8 F at 2.04 to 2.23 Å. At a charge of −1, with two unpaired electrons and 91% of the atoms' spin on one Ta, it has 7 F at 2.09 to 2.18 Å, where Zr had 8 F at 2.04 to 2.23 Å (of which 1 F is now 3.14 Å away), and one F atom has moved 1.0 Å away from the defect's site.", "Formation energy, not settled: −0.98 eV with the Fermi level in mid-gap (−5.34 eV at the valence-band top and 0.51 eV at the conduction-band bottom), under the conditions of growth that favour the defect most, with chemical potentials, counted from the elements at 0 K, of 0.00 eV for Ta and −2.97 eV for Zr, in equilibrium with elemental Ta, solid Ba₂ZrF₈ from the Materials Project and solid BaTaF₇ from the Materials Project. Where the energy is below zero, the defect would form until it had moved the Fermi level.", "At a charge of 0 the defect can capture a hole from the valence-band top, which frees 6.61 eV. Its luminescence isn't settled, since its levels aren't, so these numbers are only for information. The atoms then move, by 3.5 amu^½ Å in mass-weighted distance, and give 1.59 eV to phonons, so the emission peaks at 5.03 eV. Of that relaxation, 0.56 eV is the correction for the cell's size, mostly for the ions' polarisation beyond it. The motion and its forces are only those within the cell. By the forces that set off that motion, the phonons' mean energy is 57 meV, and so the Huang–Rhys factor is 28. That makes the band 0.71 eV wide at half its height in the cold, and 0.79 eV at 300 K. The two states' parabolas cross 4.0 eV up, which is the classical barrier to capture without light. Any error in HSE06's gap passes into these energies.", "At a charge of −1 at least one starting structure didn't settle, or rearranged the whole cell, and is left out. Where Ta has a partly filled d or f shell, its levels are less sure, since r²SCAN misplaces such a shell.", "The remaining notes are on the crystal's structure and ground state.", "The crystal lies 9 meV per atom above another structure of this formula, a measured one (COD 2106543) in space group P2_1/c."], "on_the_method": {"known_error": "Twenty donors' levels were 0.15 eV from measured ones on average, but the seven deeper than 0.1 eV were 0.4 off and the worst 1.4; formation energies were 0.5 eV off for Schottky and Frenkel pairs, nearly all in halides, and a like calculation of neutral oxygen vacancies was 0.8 eV off."}}, "run_times": {"this_property": ["Our DFT code, r²SCAN single point (16 atoms, 48 k-points): 11 s on 4 vCPUs (AMD EPYC).", "Our DFT code, HSE06 single point with band energies (16 atoms, 36 k-points, bands at 3 k-points): 67 s on 16 vCPUs (AMD EPYC).", "Our DFT code, r²SCAN single point with band energies (16 atoms, 90 k-points, bands at 4 k-points): 16 s on 4 vCPUs (AMD EPYC).", "Our DFT code, r²SCAN DFPT Γ-point phonons, permittivity and Born charges with their ground state (16 atoms, 48 k-points, further k-points of its own for the field's response): 29 s on 16 vCPUs (AMD EPYC).", "pydefect, finite-size charge corrections, 13 runs: 2 to 3 s each on 4 vCPUs, summing to 33 s.", "Its runs, timed or not, include those on the perfect crystal, and any on an element, but not those behind its hull of competing phases."]}}